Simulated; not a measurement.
{"formula": "TiNb5Co6", "space_group": "Immm", "property": "orbital make-up of the electronic states", "method": {"name": "r²SCAN, with Löwdin's projections of the states", "program": "our DFT code", "known_error": "In our tests on 61 crystals, our DFT code and VASP agreed within 0.05 eV on a centre and 1 point on a share nine times in ten, but another choice of orbitals often changes a share by 10 to 60% of itself, and typically moves a centre by 0.1 eV, or by 0.3 for an early metal's d and 0.7 for a metal's p."}, "notes": ["Our DFT code projects the states on free atoms' orbitals, made orthogonal by Löwdin's method, and our own script averages over energy, so counts and shares are approximate.", "A shell's centre is the mean energy of the middle 80% of its filled states, over all its element's atoms, and its marks are the means around their 10% and 90% points. Its count includes its share of the bonds, so a formally empty shell has one too.", "Energies are from the Fermi level, and states are counted down to −12 eV, or −17 for Ti 3d and Nb 4d. A shell may have gaps between its marks, so its centre is a mean and needn't be a level. Weight in a distant band can pull a mark far out, and the centre too.", "Densities of states are of both spins, and are converged to about 5%, except beside narrow peaks and in dips. Those at the Fermi level are averaged over about 0.1 eV, so beside a steep edge they take in its tail.", "The rest of the states lies in shells that aren't named, such as most elements' outer s, or in no orbital, as between the atoms. Most metals' empty p shells aren't projected on, so their neighbours' counts and shares take in part of that weight.", "The remaining notes are on the crystal's structure and ground state.", "r²SCAN puts the magnetic metals Cr, Fe and Co too low in energy beside many of their compounds, so one that has been made can seem unstable, most of all where that element is among its competing phases.", "r²SCAN can give a metal moments that are too large, or that the real one lacks, and can choose the wrong order."], "values": {"filled_shells": {"Ti 3d": {"electrons_per_atom": 2.9, "centre_eV": -2.05, "lower_mark_eV": -4.2, "upper_mark_eV": -0.3}, "Nb 4d": {"electrons_per_atom": 4.4, "centre_eV": -2.49, "lower_mark_eV": -4.6, "upper_mark_eV": -0.5}, "Co 3d": {"electrons_per_atom": 7.7, "centre_eV": -2.67, "lower_mark_eV": -4.3, "upper_mark_eV": -1.3}}, "states_at_the_fermi_level_per_eV_per_atom": 0.47, "mean_states_per_eV_per_atom_in_ranges_from_the_fermi_level": {"−1.5 to 0 eV": 0.92, "−0.3 to 0 eV": 0.61, "0 to 0.3 eV": 0.38, "0 to 1.5 eV": 0.96}, "shares_at_the_fermi_level_percent": {"Nb 4d": 50, "Co 3d": 20, "Ti 3d": 13, "the rest": 16}, "states_at_the_fermi_level_per_eV_per_atom_of_its_element": {"Ti 3d": 0.74, "Nb 4d": 0.57, "Co 3d": 0.19}}, "structure": {"cell": {"a": 4.339, "b": 6.136, "c": 13.005}, "sites": [["Ti", "2a", 0, 0, 0], ["Nb", "2d", 0.5, 0, 0.5], ["Nb", "4i", 0, 0, 0.3341], ["Nb", "4j", 0.5, 0, 0.1678], ["Co", "4h", 0, 0.2574, 0.5], ["Co", "8l", 0, 0.2464, 0.1647]], "relaxed_in": "r²SCAN", "starting_structure": "a calculated one from the Alexandria database"}, "ground_state": {"method": "r²SCAN", "program": "our DFT code", "energy_above_hull_meV_per_atom": 4, "magnetic_order": "ferromagnetic"}, "notes_on_the_results": {"notes": ["Within 1.5 eV of the Fermi level the density of states, per eV and atom and averaged over about 0.1 eV, is highest (2.35) at +1.45 eV. Within 1.5 eV of the Fermi level it is lowest (0.37) at +0.20 eV."]}, "run_times": {"this_property": ["Our DFT code, r²SCAN single point with density of states (12 atoms, 9×9×9 k-mesh, 16×16×16 k-mesh for the density of states, spin-polarised): 2.0 min on 16 vCPUs (AMD EPYC)."]}}